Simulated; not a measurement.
{"formula": "HfAuB", "space_group": "Cmcm", "property": "orbital make-up of the electronic states", "method": {"name": "r²SCAN, with Löwdin's projections of the states", "program": "our DFT code", "known_error": "In our tests on 61 crystals, our DFT code and VASP agreed within 0.05 eV on a centre and 1 point on a share nine times in ten, but another choice of orbitals often changes a share by 10 to 60% of itself, and typically moves a centre by 0.1 eV, or by 0.3 for an early metal's d and 0.7 for a metal's p."}, "notes": ["Our DFT code projects the states on free atoms' orbitals, made orthogonal by Löwdin's method, and our own script averages over energy, so counts and shares are approximate.", "A shell's centre is the mean energy of the middle 80% of its filled states, over all its element's atoms, and its marks are the means around their 10% and 90% points. Its count includes its share of the bonds, so a formally empty shell has one too.", "Energies are from the Fermi level, and states are counted down to −12 eV, or −17 for Hf 5d and B 2p. A shell may have gaps between its marks, so its centre is a mean and needn't be a level. Weight in a distant band can pull a mark far out, and the centre too.", "Densities of states are of both spins, and are converged to about 5%, except beside narrow peaks and in dips. Those at the Fermi level are averaged over about 0.1 eV, so beside a steep edge they take in its tail.", "The rest of the states lies in shells that aren't named, such as most elements' outer s, or in no orbital, as between the atoms. Most metals' empty p shells aren't projected on, so their neighbours' counts and shares take in part of that weight.", "These states are calculated without spin–orbit coupling, which would split Au 5d and Hf 5d."], "values": {"filled_shells": {"Hf 5d": {"electrons_per_atom": 3.1, "centre_eV": -3.27, "lower_mark_eV": -7.9, "upper_mark_eV": -0.6}, "Au 5d": {"electrons_per_atom": 9.5, "centre_eV": -5.33, "lower_mark_eV": -6.9, "upper_mark_eV": -3.4}, "B 2p": {"electrons_per_atom": 2.6, "centre_eV": -4.35, "lower_mark_eV": -8.5, "upper_mark_eV": -1.5}}, "states_at_the_fermi_level_per_eV_per_atom": 0.22, "mean_states_per_eV_per_atom_in_ranges_from_the_fermi_level": {"−1.5 to 0 eV": 0.36, "−0.3 to 0 eV": 0.26, "0 to 0.3 eV": 0.2, "0 to 1.5 eV": 0.24}, "shares_at_the_fermi_level_percent": {"Hf 5d": 65, "B 2p": 10, "Au 5d": 9, "the rest": 16}, "states_at_the_fermi_level_per_eV_per_atom_of_its_element": {"Hf 5d": 0.43, "Au 5d": 0.058, "B 2p": 0.067}}, "structure": {"cell": {"a": 3.569, "b": 14.649, "c": 3.218}, "sites": [["Hf", "4c", 0, 0.0889, 0.25], ["Au", "4c", 0, 0.3016, 0.25], ["B", "4c", 0, 0.4714, 0.25]], "relaxed_in": "r²SCAN", "starting_structure": "a calculated one from the Alexandria database"}, "ground_state": {"method": "r²SCAN", "program": "our DFT code", "energy_above_hull_meV_per_atom": 77, "magnetic_order": "none"}, "notes_on_the_results": {"notes": ["Within 1.5 eV of the Fermi level the density of states, per eV and atom and averaged over about 0.1 eV, is highest (0.48) at −1.25 eV. Within 1.5 eV of the Fermi level it is lowest (0.16) at +0.40 eV."]}, "run_times": {"this_property": ["Our DFT code, r²SCAN single point with density of states (6 atoms, 1,100 k-points, 7,220-point k-mesh for the density of states): 23 s on 16 vCPUs (AMD EPYC)."]}}